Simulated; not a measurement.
{"formula": "Ag2W2O7", "space_group": "P-1", "property": "lattice thermal conductivity", "of": {"temperature_K": 300}, "method": {"name": "the phonons' Boltzmann equation with three-phonon, four-phonon and isotope scattering, and wave-like tunnelling between branches, on forces from r²SCAN", "program": "The DFT code, phono3py 4.13 and FourPhonon 1.3, with our own scripts for the force constants", "known_error": "In our test of r²SCAN near 300 K on 7 crystals with such strongly damped phonons, it was typically a factor of 1.4 from the measured value, and mostly too low."}, "notes": ["The conductivity is a mean over directions, for the perfect lattice as it is at 0 K, whether or not that survives to this temperature.", "The force constants were fitted to the forces in 142 randomly displaced supercells, with Born charges found by perturbation theory with r²SCAN.", "The strongest bonds set the cubic forces' share, which says little of a loosely held atom.", "The carriers' medians are weighted by the heat that each mode carries, and that of the free path needn't be the product of the other two. These medians follow whichever modes still carry the heat, so more scattering can raise them.", "Branches are counted from the lowest at each wavevector.", "The phonons' mesh has 343 wavevectors, and a listed mode's share of the heat is that of all its equivalent wavevectors together. The modes nearest Γ also stand for the longer waves that the mesh misses, so their shares, and those of the lowest frequencies, depend on the mesh. The four-phonon rates are sampled at random, so the lifetime and share of a mode that is scattered mostly that way can be far off.", "Tunnelling between branches is in the conductivity, and is left out of the shares of the heat and of the medians.", "An element's sites are numbered in the order in which the structure lists them.", "Wavevectors q are in the reciprocal axes of the conventional cell.", "The values leave out spin–orbit coupling.", "The remaining notes are on the crystal's structure and ground state.", "r²SCAN puts Cu's and Ag's filled d levels too high, so such a compound's gap is typically 0.8 to 1.5 eV too narrow, and can close."], "caution": "Some of these results are doubtful; see the notes after them.", "values": {"conductivity_W_per_m_K": 1.2, "conductivity_by_axis_W_per_m_K": {"a": 1.3, "b": 1.1, "c": 1.2}, "principal_conductivities_W_per_m_K": [0.88, 1.1, 1.5], "isotopically_pure_conductivity_W_per_m_K": 1.2, "conductivity_in_100_nm_grains_W_per_m_K": 1.1, "conductivity_by_axis_within_one_100_nm_grain_W_per_m_K": {"a": 1.2, "b": 0.96, "c": 1.1}, "frequency_below_which_heat_is_carried_in_100_nm_grains_cm-1": {"50%": 45, "90%": 549}, "percent_of_heat_by_the_lowest_three_branches_in_100_nm_grains": 49, "lattice_thermal_diffusivity_mm2_per_s": 0.5, "isochoric_heat_capacity_MJ_per_m3_K": 2.35, "heat_carriers": {"median_free_path_nm": 6.8, "median_speed_km_per_s": 1.8, "median_lifetime_ps": 3.9, "percent_of_heat_capacity_that_carries_half_the_heat": 1.1}, "frequency_below_which_heat_is_carried_cm-1": {"50%": 36, "90%": 371}, "percent_of_heat_by_frequency_cm-1": {"0 to 100": 76, "100 to 200": 6, "200 to 300": 5, "300 to 400": 4, "400 to 500": 1, "500 to 600": 4, "over 600": 5}, "percent_of_heat_by_branch": {"1": 21, "2": 25, "3": 10, "4": 4, "5": 3, "6": 1, "7 to 66": 36}, "modes_that_carry_the_most_heat": [{"branch": 2, "at": "q = (0, 1/7, 0)", "equivalent_wavevectors": 2, "frequency_cm-1": 11, "speed_km_per_s": 1.8, "lifetime_ps": 64, "percent_of_heat": 3.5}, {"branch": 3, "at": "q = (0, 0, 1/7)", "equivalent_wavevectors": 2, "frequency_cm-1": 26, "speed_km_per_s": 4.2, "lifetime_ps": 12, "percent_of_heat": 3.0}, {"branch": 2, "at": "q = (1/7, 0, −1/7)", "equivalent_wavevectors": 2, "frequency_cm-1": 21, "speed_km_per_s": 2.7, "lifetime_ps": 20, "percent_of_heat": 2.2}, {"branch": 2, "at": "q = (1/7, 0, 0)", "equivalent_wavevectors": 2, "frequency_cm-1": 15, "speed_km_per_s": 2.3, "lifetime_ps": 17, "percent_of_heat": 1.8}, {"branch": 2, "at": "q = (0, 0, 1/7)", "equivalent_wavevectors": 2, "frequency_cm-1": 13, "speed_km_per_s": 2.5, "lifetime_ps": 18, "percent_of_heat": 1.8}, {"branch": 3, "at": "q = (0, 1/7, 1/7)", "equivalent_wavevectors": 2, "frequency_cm-1": 31, "speed_km_per_s": 3.8, "lifetime_ps": 6.9, "percent_of_heat": 1.6}, {"branch": 1, "at": "q = (0, 0, 1/7)", "equivalent_wavevectors": 2, "frequency_cm-1": 11, "speed_km_per_s": 1.8, "lifetime_ps": 31, "percent_of_heat": 1.5}, {"branch": 2, "at": "q = (−1/7, 1/7, 1/7)", "equivalent_wavevectors": 2, "frequency_cm-1": 27, "speed_km_per_s": 2.7, "lifetime_ps": 14, "percent_of_heat": 1.3}], "heat_capacity_weighted_anharmonic_linewidth_percent_of_frequency": 4.7, "cubic_forces_at_classical_thermal_displacements_percent_of_harmonic": 15, "four_phonon_percent_of_heat_carrying_phonons_scattering": 19, "tunnelling_percent_of_conductivity": 28}, "structure": {"cell": {"a": 6.014, "b": 7.084, "c": 7.605, "alpha": 72.55, "beta": 85.53, "gamma": 76.52}, "sites": [["Ag", "2i", 0.2212, 0.2132, 0.2452], ["Ag", "2i", 0.2237, 0.835, 0.539], ["W", "2i", 0.2321, 0.2465, 0.7239], ["W", "2i", 0.2254, 0.7906, 0.046], ["O", "2i", 0.0733, 0.7865, 0.2954], ["O", "2i", 0.1075, 0.1426, 1.0018], ["O", "2i", 0.1654, 0.5052, 0.6983], ["O", "2i", 0.2771, 0.5361, 0.0686], ["O", "2i", 0.2987, 0.9016, 0.8046], ["O", "2i", 0.3424, 0.2271, 0.5051], ["O", "2i", 0.482, 0.816, 0.1536]], "relaxed_in": "r²SCAN", "starting_structure": "a measured one from the Crystallography Open Database"}, "ground_state": {"method": "r²SCAN", "program": "dft", "energy_above_hull_meV_per_atom": 0, "magnetic_order": "none"}, "notes_on_the_results": {"notes": ["The direction of the lowest principal value lies 43° from the normal to a and c.", "The conductivity would be 21% higher without four-phonon scattering, and unchanged in the relaxation-time approximation.", "Our own correction for the longest sound waves, which phono3py's mesh samples poorly, gives 9% of the conductivity.", "The grains' walls are taken to scatter every phonon. The conductivity in grains includes 0.33 W/(m K) of tunnelling, which was calculated again with the walls' scattering added to the modes' widths. The values by axis within one grain include tunnelling.", "Tunnelling isn't calculated again for the mean values without four-phonon scattering and with one isotope of each element, but is held at 0.33 W/(m K).", "By the fitted force constants, the lowest optical mode at Γ is 39 cm⁻¹, with 93% of its kinetic energy on Ag (74% on Ag1 and 19% on Ag2); and the lowest mode of the waves that double the cell, at q = (0, 1/2, 0), is 22 cm⁻¹, moving the atoms mostly along a, with 48% of its kinetic energy on Ag (24% on Ag1 and 24% on Ag2), 41% on W (22% on W1 and 20% on W2) and 11% on O. Under 40 cm⁻¹ the fit can be off by tens of cm⁻¹, and can hide a weak instability. A mode can be low because its atoms are heavy, so these shares needn't show which atom is held most loosely.", "At 300 K its phonons are strongly damped. Heat then also shifts their frequencies, which is left out, and can change the value by a third or more.", "A separate calculation of its harmonic spectrum, by frozen waves, found no imaginary mode at its own wavevectors.", "The remaining notes are on the crystal's structure and ground state.", "The crystal's relaxation moved far from the starting structure."]}, "run_times": {"this_property": ["Drawing of randomly displaced supercells: 3 s on 4 vCPUs (AMD EPYC).", "r²SCAN single point, 146 runs: from 8 s (88 atoms, 4 k-points) to 58 s (110 atoms, 12 k-points) on 16 vCPUs, summing to 53 min.", "r²SCAN DFPT permittivity and Born charges with their ground state (22 atoms, 60 k-points, further k-points of its own for the field's response): 8 s on one H100 GPU.", "phono3py and FourPhonon, phonon Boltzmann transport with three-phonon scattering and randomly sampled four-phonon processes, after a fit of force constants to given forces (22 atoms, 343 three-phonon q-points): 16 min on 16 vCPUs (AMD EPYC).", "Together these used 18 vCPU-hours and 8 s of an H100."]}}